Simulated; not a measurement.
{"formula": "Sr3AgF7", "space_group": "Cmcm", "property": "refractive index and optical absorption", "method": {"name": "r²SCAN by independent particles, moved to HSE06's gap, without excitons, local fields, phonons or spin–orbit coupling", "program": "dft", "known_error": "In our tests on 54 crystals with direct gaps over 1.2 eV, it missed the refractive index measured below the gap by 3% on average, while Abbe numbers were about a quarter too high, and absorption near the edge was often only half the measured."}, "notes": ["The onsets rest on HSE06's gap, which is too narrow in such halides, and leave out excitons, which lower a real edge and so take back part of that error. In our tests on five, that gap lay from 1.5 eV under the measured edge of absorption to 0.3 above it.", "The remaining notes are on the crystal's structure and ground state.", "r²SCAN puts Cu's and Ag's filled d levels too high, so such a compound's gap is typically 1 to 2 eV too narrow, and can close."], "values": {"refractive_index_at_long_wavelengths": 1.5, "electronic_permittivity": 2.25, "refractive_index_at_589_nm": 1.51, "refractive_index_at_589_nm_by_polarisation": {"along a": 1.52, "along b": 1.51, "along c": 1.51}, "birefringence_at_long_wavelengths": 0.009, "birefringence_at_589_nm": 0.009, "abbe_number": 72, "onset_of_direct_absorption_at_1_per_μm_eV": 5.39, "onset_above_band_gap_eV": 1.08, "onset_of_direct_absorption_at_10_per_μm_eV": 7.48, "direct_absorption_at_589_nm_per_μm": 0, "efficiency_of_an_ideal_solar_cell_0.5_μm_thick_by_direct_absorption_percent": 0.0}, "structure": {"cell": {"a": 11.116, "b": 8.228, "c": 8.042}, "sites": [["Ag", "4a", 0, 0, 0], ["Sr", "4b", 0, 0.5, 0], ["Sr", "8g", 0.2187, 0.2055, 0.25], ["F", "4c", 0, 0.1352, 0.25], ["F", "8g", 0.1384, 0.4767, 0.25], ["F", "16h", 0.1303, 0.2472, 0.5336]], "relaxed_in": "r²SCAN", "starting_structure": "a calculated one from the Alexandria database"}, "ground_state": {"method": "r²SCAN", "program": "dft", "energy_above_hull_meV_per_atom": 108, "magnetic_order": "none"}, "notes_on_the_results": {"notes": ["Every transition is moved up by 1.45 eV, which makes the least direct gap 4.32 eV, as in HSE06. That is also its band gap, to within 0.02 eV.", "The transition across r²SCAN's least direct gap, at Γ, is forbidden or nearly so: its Kane energy 2|p|²/m is under 0.01 eV. The first transition at that point whose mean Kane energy is 1 eV or more lies 2.73 eV higher.", "Direct absorption that is under 1 per μm, but can still matter in a thick piece, begins at the least direct gap of 4.32 eV.", "Some polarisation reaches 1 per μm at 5.18 eV, and each has done so by 6.39 eV. But they don't all reach it at once until 6.84 eV. By axis, it is first reached at 6.38 eV along a, 5.77 eV along b and 5.18 eV along c.", "Up to 11 eV, the mean ε₂, smoothed by 0.1 eV, has a peak of 1.1 at 8.4 eV."]}, "run_times": {"this_property": ["HSE06 single point with band energies (22 atoms, 36 k-points, bands at 3 k-points): 29 s on 16 vCPUs (AMD EPYC).", "r²SCAN single point with independent-particle optics (22 atoms, 48 k-points, 203 bands, k·p interpolation between the k-points): 2.0 min on 4 vCPUs (AMD EPYC).", "r²SCAN single point with independent-particle optics (22 atoms, 48 k-points, 1 k-point for the optics, 67 empty bands): 23 s on 4 vCPUs (AMD EPYC).", "Together these used 17 vCPU-minutes."]}}